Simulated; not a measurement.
{"formula": "CaTiO3", "space_group": "Imma", "property": "phonon spectrum", "method": {"name": "harmonic phonons by finite displacements in r²SCAN", "program": "Our DFT code for the forces and phonopy 4.13 for the interpolation, with our own scripts for the force constants and sums", "known_error": "In our tests of r²SCAN, 11 of 136 crystals with a measured structure had an imaginary mode, and in 7 crystals whose lowest mode was at 20i to 73i cm⁻¹, VASP's lay within 9 cm⁻¹ of it."}, "notes": ["The force constants are from frozen waves at 5 distinct wavevectors, on a superlattice that is at least 10 Å across.", "The LO–TO splitting is from Born charges and ε∞ found by perturbation theory in our DFT code with r²SCAN.", "The zone's boundary is listed only where a wave doubles the cell.", "The dispersion's lines are in the reciprocal axes of the conventional cell, and run from Γ up to the wave that doubles the primitive cell. A point with * is interpolated, which is least sure for the lowest branches, and can make a real mode imaginary. At ζ = 0 the longitudinal modes have their shift for that direction.", "A negative frequency is an imaginary one.", "Wavevectors q are in the reciprocal axes of the conventional cell. After ≡ comes the shortest equivalent one.", "The remaining notes are on the crystal's structure and ground state.", "The gap in r²SCAN is typically 20 to 30% too narrow, by our tests."], "caution": "Some of these results are doubtful; see the notes after them.", "structure": {"cell": {"a": 5.422, "b": 7.601, "c": 5.431}, "sites": [["Ca", "4e", 0, 0.25, 0.4881], ["Ti", "4a", 0, 0, 0], ["O", "4e", 0, 0.25, 0.9159], ["O", "8g", 0.25, 0.0456, 0.25]], "relaxed_in": "r²SCAN", "starting_structure": "a calculated one from the Materials Project"}, "values": {"has_imaginary_modes": true, "most_imaginary_frequency_cm-1": -110, "most_imaginary_at": "q = (0, 0, 1) ≡ (0, 1, 0)", "highest_frequency_cm-1": 835, "optical_frequencies_at_gamma_cm-1": [-64, -22, 93, 98, 112, 175, 196, 201, 203, 225, 247, 252, 272, 299, 350, 430, 433, 441, 443, 461, 480, 511, 512, 520, 521, 566, 831], "frequencies_at_zone_boundary_cm-1": {"q = (0, 0, 1) ≡ (0, 1, 0)": [-110, 78, 95, 119, 120, 129, 175, 195, 195, 199, 224, 237, 238, 285, 290, 329, 340, 351, 369, 392, 445, 492, 497, 497, 513, 529, 535, 562, 743, 809], "q = (1/2, 0, 1/2)": [55, 110, 114, 123, 128, 136, 158, 162, 174, 195, 220, 246, 275, 285, 317, 320, 325, 354, 358, 380, 458, 486, 489, 493, 511, 520, 524, 569, 766, 794], "q = (0, 1/2, 1/2)": [67, 110, 115, 136, 149, 160, 165, 182, 211, 231, 257, 270, 305, 310, 321, 325, 347, 349, 372, 389, 392, 415, 509, 510, 521, 524, 525, 535, 810, 813], "q = (1/2, 1/2, 0)": [85, 85, 134, 134, 171, 171, 191, 191, 231, 231, 282, 282, 311, 311, 321, 321, 334, 334, 387, 387, 415, 415, 496, 496, 511, 511, 543, 543, 807, 807]}, "dispersion_cm-1": {"(ζ, 0, 0)": {"ζ = 0": [-64, 0, 0, 0, 93, 98, 112, 158, 196, 201, 203, 225, 247, 250, 272, 299, 350, 430, 433, 441, 443, 453, 461, 480, 511, 512, 520, 566, 785, 831], "ζ = 1/2*": [-45, 75, 122, 132, 154, 161, 191, 193, 208, 209, 224, 239, 307, 315, 325, 325, 326, 339, 344, 392, 417, 445, 489, 500, 505, 520, 523, 542, 793, 794], "ζ = 1": [-110, 78, 95, 119, 120, 129, 175, 195, 195, 199, 224, 237, 238, 285, 290, 329, 340, 351, 369, 392, 445, 492, 497, 497, 513, 529, 535, 562, 743, 809]}, "(0, ζ, 0)": {"ζ = 0": [-22, 0, 0, 0, 93, 98, 112, 175, 196, 199, 203, 225, 247, 252, 272, 299, 350, 419, 430, 433, 441, 461, 478, 480, 511, 512, 521, 566, 773, 831], "ζ = 1/2*": [-96, 110, 127, 148, 152, 162, 179, 182, 187, 198, 206, 243, 247, 262, 310, 313, 317, 372, 386, 412, 479, 488, 492, 493, 512, 520, 540, 563, 781, 832], "ζ = 1": [-110, 78, 95, 119, 120, 129, 175, 195, 195, 199, 224, 237, 238, 285, 290, 329, 340, 351, 369, 392, 445, 492, 497, 497, 513, 529, 535, 562, 743, 809]}, "(0, 0, ζ)": {"ζ = 0": [-64, -22, 0, 0, 0, 93, 98, 175, 196, 201, 203, 225, 235, 252, 272, 299, 346, 417, 430, 441, 443, 461, 480, 511, 512, 513, 520, 521, 799, 831], "ζ = 1/2*": [51, 80, 102, 122, 140, 169, 174, 175, 184, 209, 236, 238, 278, 297, 304, 308, 315, 343, 400, 408, 408, 409, 492, 493, 516, 520, 529, 534, 799, 804], "ζ = 1": [-110, 78, 95, 119, 120, 129, 175, 195, 195, 199, 224, 237, 238, 285, 290, 329, 340, 351, 369, 392, 445, 492, 497, 497, 513, 529, 535, 562, 743, 809]}}, "density_of_states": {"bin_width_cm-1": 50, "percent_of_modes": [1, 3, 11, 13, 10, 9, 9, 8, 6, 7, 15, 1, 0, 0, 0, 4, 3], "percent_imaginary": 0.8}, "mean_frequency_cm-1": null, "zero_point_energy_meV_per_atom": null, "vibrational_entropy_J_per_K_mol_atoms": null, "isochoric_heat_capacity_J_per_K_mol_atoms": null}, "ground_state": {"method": "r²SCAN", "program": "our DFT code", "energy_above_hull_meV_per_atom": 12, "magnetic_order": "none"}, "notes_on_the_results": {"notes": ["There are imaginary modes at 2 of the 5 wavevectors that were calculated. The lowest calculated mode is 110i cm⁻¹ at the zone-boundary point q = (0, 0, 1) ≡ (0, 1, 0). It has 64% of its kinetic energy on O and 36% on Ca. O moves furthest. So the crystal would distort at 0 K, unless zero-point motion prevents it. Heat can make such a structure stable, which harmonic phonons can't show.", "The optical frequencies at Γ are without the shift of the longitudinal modes, which takes none above the highest.", "The sums over the modes don't count as values, since they need every mode to be real. With every imaginary mode, which is 0.8% of all, taken as a real one of the same size, the sums over the zone give a mean frequency of 340 cm⁻¹, a zero-point energy of 63.3 meV per atom, and at 298 K an entropy of 20.0 and a heat capacity of 19.6 J/(K·mol of atoms). The lowest gap in the spectrum runs from 569 to 743 cm⁻¹.", "The remaining notes are on the crystal's structure and ground state.", "The crystal lies 12 meV per atom above another structure of this formula, a measured one (COD 1567488) in space group Pnma."]}, "run_times": {"this_property": ["Our DFT code, r²SCAN single point, 46 runs: from 11 s (10 atoms, 128 k-points) to 30 s (20 atoms, 64 k-points) on 4 vCPUs (AMD EPYC), summing to 19 min.", "Our DFT code, r²SCAN DFPT permittivity and Born charges with their ground state (10 atoms, 5×5×5 k-mesh, further k-points of its own for the field's response): 16 s on 16 vCPUs (AMD EPYC).", "phonopy, phonon spectrum and thermal properties from given force constants (10 atoms): 5 s on 4 vCPUs (AMD EPYC).", "phonopy, phonon density of states from given force constants (10 atoms): 3 s on 4 vCPUs (AMD EPYC).", "phonopy, phonon dispersion from given force constants (10 atoms): 1 s on 4 vCPUs (AMD EPYC).", "Together these used 81 vCPU-minutes."]}}